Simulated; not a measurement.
{"material": "amorphous SiO₂/largely crystalline HfO₂ with an oxide layer of 50% Dy and 50% P", "family": "dipole layers between amorphous silica and largely crystalline hafnia", "design": {"dopant": "Dy", "codopant": "P", "share": 50}, "added_cations_1e14_per_cm2": {"Dy": 3.63, "P": 3.63}, "method": "Learned potentials made this structure. NEP89 quenched the two films, and PET-MAD relaxed them, and then, with every mass set to 25 u, melted the middle of the stack at 5000 K, held it at 3200 K for 4.5 ps, cooled it to 1400 K in 9 ps and then to 100 K, and relaxed it. r²SCAN in our DFT code at 500 eV (PAW, Γ point, dipole correction) then relaxed it for up to 12 steps, towards 0.12 eV/Å. Atoms tagged 0 stayed where the potentials put them, and those tagged 2 moved as one body. The undoped stacks' and crystalline oxides' values were calculated beforehand in our DFT code, with the same PAW files. A threshold shift is the vacuum step of a blank, which is the same stack with a layer of HfO₂, less this stack's. The learned potential is poor for open 4f shells, so it melted Y in place of Dy, and only the DFT relaxation tells the two apart. There Dy is trivalent, with its 4f electrons held in the core, so their levels are left out of the gap. In trials with P alone, no chain of bonds joined the silica to the hafnia in 3 of 16 cells. The shift of such a cell is that of two separate faces with the oxide between them, and not of a bonded gate stack.", "check_against_measurements": "This method missed its check: for six elements, differences between mean shifts were 0.32 V off, where 0.25 was allowed and predicting no change gives 0.44. That supports a large change's direction, and not its size. The other quantities are unchecked. Measured with Dy alone, in other stacks: about −0.25 V from a 1 nm cap, of which an unknown share reached the interface (Van Elshocht et al., Journal of Vacuum Science and Technology B 27, 209, 2009). No measured shift was compared for P.", "limits": "There is no silicon channel, gate metal or fixed charge, and the layer was put at the interface by hand. The potentials have no explicit long-range electrostatics. PET-MAD's energies favour large dipoles more than r²SCAN's do, so it probably exaggerates differences between layers. The slab's free faces can set its gap. The melt's height is fixed by an assumed volume for each oxide, which the added thickness mostly repeats.", "note": "This is one small glass. Its step scatters from glass to glass by 0.6 to 1.2 V, depending on the layer, so only the mean of many is a prediction. A state's shares are as our DFT code divides it among the atoms, and another division would give other shares.", "caution": "Some of these results are doubtful; see the notes after them.", "zero_of_the_shifts": "The blank only adds HfO₂ to HfO₂, which should shift nothing, yet its vacuum step lies 0.26 ± 0.05 V from that of the stack with no layer, for an unknown cause. So the zero of these shifts is unsure by about that much, and those from the blank were mostly more negative than the measured ones. This layer's mean shift is negative from the blank and positive from the stack with no layer, so the calculation doesn't show which way it moves a threshold.", "threshold_shift_of_all_cells_V": {"mean": -0.204, "standard_error": 0.08, "cells": 128, "mean_from_the_stack_with_no_layer": 0.061}, "r2SCAN": {"vacuum_step_hafnia_less_silica_eV": -1.06, "slab_gap_eV": 4.219, "highest_filled_state_shares": {"O": 0.95, "Si": 0.0, "Hf": 0.03, "Dy": 0.02, "P": 0.01}, "lowest_empty_state_shares": {"O": 0.39, "Si": 0.0, "Hf": 0.61, "Dy": 0.0, "P": 0.0}, "threshold_shift_V": 0.006, "largest_force_left_eV_per_angstrom": 0.086, "dopants": {"Dy": {"effective_coordination_number": 4.92, "oxygen_bond_angstrom": 2.247, "share_of_its_oxygens_on_Si": 0.0, "share_of_its_oxygens_on_Hf": 0.53}, "P": {"effective_coordination_number": 3.93, "oxygen_bond_angstrom": 1.541, "share_of_its_oxygens_on_Si": 0.0, "share_of_its_oxygens_on_Hf": 0.33}}, "Si_O_Si_bridges": 48, "oxygens_on_one_Si": 0, "O_O_bonds": 0}, "structure_from_the_learned_potentials": {"cell_angstrom": [10.5, 10.5, 30.0], "elements": "O Si O O O Si Si Si Si O O Si O O Si O O Si O O O Si O O O O O Si Si Si O O O O O Si O Si O Si O O O Si Si O O O Si Si O O Si O Si O O O O O O Si O O Si O O O O O O Si Hf O O Hf O Hf O Hf O O Hf O Hf O O O O O Hf Hf Hf O O Hf O O O Hf O Hf O Hf O O O O Hf Hf Hf Hf O Hf O O O Hf O O O O O Hf O Hf O O O O Hf O O O O Hf O O O O O Hf O O Dy O O O O O P P O O O Dy O Dy O O O O O O P O Dy P", "tags": "000101101000011110101101111000110100010111000001100111101000011001010111222211211122221111112221221122221111221112222112212122111112211121222211111111111111111111111111", "positions_angstrom": [[9.705, 2.914, 5.337], [5.353, 4.503, 6.748], [2.316, 9.972, 5.862], [6.156, 3.705, 10.648], [0.91, 6.389, 7.678], [9.212, 6.263, 11.886], [5.256, 10.447, 11.752], [0.956, 6.766, 6.078], [1.62, 7.048, 11.697], [6.154, 0.969, 7.943], [7.594, 1.298, 5.775], [10.492, 2.656, 8.488], [0.578, 3.699, 7.392], [7.666, 8.624, 10.343], [4.947, 2.66, 10.934], [1.523, 7.248, 10.084], [2.193, 10.086, 10.248], [9.18, 1.547, 6.114], [5.283, 10.084, 10.157], [6.654, 5.392, 6.369], [1.099, 3.65, 11.71], [2.284, 9.915, 11.869], [1.204, 1.643, 8.865], [1.003, 0.218, 12.485], [8.124, 7.311, 12.552], [5.607, 1.534, 11.902], [9.165, 4.625, 12.158], [7.882, 5.614, 7.374], [3.874, 9.891, 6.398], [2.011, 6.292, 8.863], [0.167, 6.765, 12.342], [6.397, 6.285, 10.003], [5.508, 2.968, 6.231], [2.588, 5.794, 12.0], [10.183, 0.298, 5.764], [0.75, 9.684, 6.327], [4.953, 0.424, 5.696], [7.735, 7.173, 9.643], [9.308, 1.839, 7.712], [2.429, 4.405, 11.179], [10.15, 0.09, 10.237], [3.689, 3.474, 11.513], [0.666, 5.363, 5.255], [6.073, 1.426, 6.378], [3.725, 6.947, 6.561], [9.153, 5.271, 6.53], [5.13, 4.514, 8.369], [2.254, 4.832, 9.593], [10.028, 3.414, 11.418], [10.303, 4.247, 6.071], [4.221, 5.457, 6.103], [9.872, 3.356, 9.81], [0.982, 0.087, 9.289], [8.909, 9.892, 12.389], [6.314, 4.752, 9.452], [3.804, 10.355, 7.963], [9.574, 1.988, 12.063], [2.442, 7.147, 5.625], [4.506, 8.368, 6.324], [0.769, 9.697, 7.961], [0.193, 8.203, 5.861], [7.756, 8.822, 11.975], [6.333, 9.453, 12.459], [7.91, 7.113, 8.025], [4.909, 0.551, 8.912], [2.186, 8.383, 12.352], [7.689, 4.542, 8.595], [4.393, 1.933, 9.59], [3.37, 6.848, 8.157], [3.754, 10.354, 12.356], [9.037, 6.427, 10.284], [10.019, 0.428, 11.827], [0.905, 6.526, 24.306], [0.897, 2.524, 22.738], [0.905, 5.049, 22.922], [4.403, 1.272, 24.319], [8.245, 0.683, 20.156], [2.631, 10.186, 18.969], [2.655, 5.375, 24.738], [1.129, 2.325, 20.651], [0.715, 0.757, 19.495], [7.727, 10.381, 15.53], [6.152, 3.935, 23.212], [6.155, 0.124, 24.745], [0.901, 1.269, 24.318], [7.901, 10.302, 22.924], [7.936, 8.77, 19.081], [2.696, 3.757, 21.081], [2.608, 8.931, 20.895], [10.072, 9.373, 15.81], [6.249, 5.182, 18.865], [4.368, 2.529, 20.621], [7.903, 6.525, 24.309], [4.4, 7.773, 22.731], [0.903, 10.304, 22.917], [9.676, 4.757, 19.199], [2.652, 2.566, 24.693], [7.898, 2.525, 22.733], [1.025, 3.682, 19.255], [9.617, 10.045, 19.298], [6.156, 7.815, 24.686], [7.902, 1.274, 24.317], [4.404, 10.3, 22.93], [2.653, 3.934, 23.217], [9.607, 3.341, 20.943], [4.428, 3.768, 19.009], [2.878, 1.192, 20.634], [6.191, 8.889, 21.125], [6.153, 9.187, 23.214], [9.652, 9.19, 23.203], [6.4, 10.086, 19.475], [2.637, 4.996, 19.225], [2.65, 8.893, 17.281], [4.404, 6.52, 24.313], [2.647, 7.818, 24.684], [9.645, 2.57, 24.695], [7.899, 7.775, 22.724], [0.91, 7.497, 20.555], [8.106, 6.074, 19.088], [9.654, 5.38, 24.736], [4.402, 5.049, 22.923], [5.883, 1.277, 20.386], [9.653, 7.82, 24.674], [4.363, 7.627, 20.518], [4.4, 2.521, 22.733], [2.652, 9.186, 23.209], [0.881, 4.753, 15.182], [9.795, 6.297, 20.844], [9.696, 8.89, 21.069], [4.576, 9.163, 19.118], [7.99, 7.398, 20.605], [9.654, 0.126, 24.734], [6.153, 5.374, 24.737], [7.678, 3.651, 19.054], [3.397, 1.169, 17.987], [7.672, 2.513, 20.644], [2.648, 0.123, 24.737], [2.664, 6.398, 20.735], [7.902, 5.052, 22.921], [0.905, 7.774, 22.72], [6.15, 2.566, 24.688], [9.651, 3.937, 23.217], [6.08, 3.732, 21.149], [0.676, 8.76, 18.898], [9.459, 3.718, 15.442], [3.307, 4.018, 14.996], [2.54, 6.452, 15.871], [7.657, 5.054, 15.247], [5.588, 1.345, 15.525], [2.506, 4.368, 17.202], [6.382, 5.469, 15.959], [2.306, 4.895, 15.728], [9.668, 1.432, 15.31], [5.874, 4.234, 16.82], [6.085, 6.443, 20.506], [4.206, 2.74, 16.729], [6.528, 6.474, 17.184], [4.438, 7.607, 16.708], [0.938, 6.223, 18.742], [9.192, 0.409, 17.522], [5.508, 9.322, 15.884], [5.307, 6.132, 15.133], [4.226, 6.406, 18.692], [9.634, 4.32, 17.335], [9.252, 0.149, 16.016], [6.432, 0.38, 17.624], [0.93, 7.774, 16.931], [6.245, 0.118, 16.119]]}, "structure_after_r2SCAN": {"cell_angstrom": [10.5, 10.5, 30.0], "elements": "O Si O O O Si Si Si Si O O Si O O Si O O Si O O O Si O O O O O Si Si Si O O O O O Si O Si O Si O O O Si Si O O O Si Si O O Si O Si O O O O O O Si O O Si O O O O O O Si Hf O O Hf O Hf O Hf O O Hf O Hf O O O O O Hf Hf Hf O O Hf O O O Hf O Hf O Hf O O O O Hf Hf Hf Hf O Hf O O O Hf O O O O O Hf O Hf O O O O Hf O O O O Hf O O O O O Hf O O Dy O O O O O P P O O O Dy O Dy O O O O O O P O Dy P", "tags": "000101101000011110101101111000110100010111000001100111101000011001010111222211211122221111112221221122221111221112222112212122111112211121222211111111111111111111111111", "positions_angstrom": [[9.705, 2.914, 5.337], [5.353, 4.503, 6.748], [2.316, 9.972, 5.862], [6.196, 3.668, 10.628], [0.91, 6.389, 7.678], [9.201, 6.241, 11.891], [5.245, 10.437, 11.748], [0.956, 6.766, 6.078], [1.606, 7.03, 11.7], [6.154, 0.969, 7.943], [7.594, 1.298, 5.775], [10.492, 2.656, 8.488], [0.578, 3.699, 7.392], [7.67, 8.604, 10.334], [4.971, 2.651, 10.926], [1.503, 7.232, 10.089], [2.17, 10.064, 10.249], [9.18, 1.547, 6.114], [5.276, 10.08, 10.15], [6.654, 5.392, 6.369], [1.131, 3.596, 11.627], [2.271, 9.897, 11.868], [1.204, 1.643, 8.865], [0.992, 0.195, 12.496], [8.109, 7.286, 12.549], [5.614, 1.52, 11.894], [9.18, 4.596, 12.144], [7.882, 5.614, 7.374], [3.874, 9.891, 6.398], [2.011, 6.292, 8.863], [0.152, 6.755, 12.36], [6.402, 6.268, 10.009], [5.508, 2.968, 6.231], [2.567, 5.773, 11.998], [10.183, 0.298, 5.764], [0.75, 9.684, 6.327], [4.953, 0.424, 5.696], [7.739, 7.154, 9.642], [9.308, 1.839, 7.712], [2.451, 4.394, 11.152], [10.142, 0.131, 10.246], [3.732, 3.501, 11.474], [0.666, 5.363, 5.255], [6.073, 1.426, 6.378], [3.725, 6.947, 6.561], [9.153, 5.271, 6.53], [5.13, 4.514, 8.369], [2.268, 4.834, 9.572], [10.054, 3.4, 11.402], [10.303, 4.247, 6.071], [4.221, 5.457, 6.103], [9.844, 3.333, 9.804], [0.97, 0.09, 9.293], [8.889, 9.871, 12.348], [6.317, 4.738, 9.453], [3.804, 10.355, 7.963], [9.587, 1.999, 12.114], [2.442, 7.147, 5.625], [4.506, 8.368, 6.324], [0.769, 9.697, 7.961], [0.193, 8.203, 5.861], [7.737, 8.794, 11.964], [6.306, 9.415, 12.423], [7.91, 7.113, 8.025], [4.909, 0.551, 8.912], [2.178, 8.363, 12.36], [7.689, 4.542, 8.595], [4.393, 1.926, 9.591], [3.37, 6.848, 8.157], [3.737, 10.354, 12.338], [9.04, 6.405, 10.289], [10.009, 0.421, 11.849], [0.582, 5.897, 23.719], [0.574, 1.895, 22.151], [0.582, 4.42, 22.335], [4.08, 0.643, 23.732], [7.908, 0.06, 19.612], [2.285, 9.588, 18.317], [2.332, 4.746, 24.151], [0.813, 1.738, 20.051], [0.37, 0.151, 18.97], [7.437, 9.763, 15.02], [5.829, 3.306, 22.625], [5.832, -0.505, 24.158], [0.578, 0.64, 23.731], [7.578, 9.673, 22.337], [7.602, 8.167, 18.506], [2.375, 3.157, 20.487], [2.268, 8.319, 20.324], [9.788, 8.853, 15.301], [5.921, 4.568, 18.266], [4.064, 1.96, 20.042], [7.58, 5.896, 23.722], [4.077, 7.144, 22.144], [0.58, 9.675, 22.33], [9.34, 4.172, 18.597], [2.329, 1.937, 24.106], [7.575, 1.896, 22.146], [0.682, 3.084, 18.65], [9.29, 9.438, 18.752], [5.832, 7.186, 24.099], [7.579, 0.644, 23.73], [4.081, 9.671, 22.342], [2.33, 3.304, 22.63], [9.294, 2.74, 20.36], [4.102, 3.132, 18.384], [2.599, 0.62, 19.913], [5.855, 8.281, 20.536], [5.83, 8.558, 22.627], [9.329, 8.561, 22.616], [6.067, 9.491, 18.906], [2.307, 4.396, 18.617], [2.321, 8.225, 16.675], [4.081, 5.891, 23.726], [2.324, 7.189, 24.096], [9.322, 1.94, 24.108], [7.576, 7.146, 22.137], [0.6, 6.903, 19.957], [7.747, 5.466, 18.517], [9.331, 4.751, 24.149], [4.079, 4.42, 22.336], [5.564, 0.708, 19.756], [9.33, 7.191, 24.086], [4.025, 7.028, 19.919], [4.077, 1.892, 22.146], [2.329, 8.557, 22.622], [0.573, 4.077, 14.579], [9.479, 5.691, 20.213], [9.374, 8.268, 20.489], [4.227, 8.583, 18.534], [7.651, 6.792, 20.017], [9.331, -0.504, 24.147], [5.83, 4.744, 24.15], [7.384, 3.031, 18.437], [2.929, 0.517, 17.214], [7.367, 1.91, 20.046], [2.325, -0.506, 24.15], [2.348, 5.786, 20.141], [7.58, 4.423, 22.334], [0.582, 7.145, 22.133], [5.827, 1.937, 24.1], [9.328, 3.308, 22.63], [5.783, 3.148, 20.546], [0.352, 8.176, 18.292], [9.109, 3.174, 14.829], [2.997, 3.405, 14.415], [2.187, 5.819, 15.279], [7.311, 4.491, 14.624], [5.3, 0.721, 14.914], [2.174, 3.745, 16.612], [6.043, 4.88, 15.36], [1.978, 4.265, 15.144], [9.329, 0.894, 14.822], [5.558, 3.636, 16.215], [5.736, 5.844, 19.903], [3.882, 2.115, 16.1], [6.207, 5.876, 16.583], [4.098, 6.99, 16.108], [0.647, 5.648, 18.152], [8.835, -0.135, 17.016], [5.214, 8.702, 15.312], [4.959, 5.529, 14.54], [3.901, 5.795, 18.086], [9.318, 3.926, 16.695], [8.936, -0.4, 15.519], [6.064, -0.201, 17.058], [0.575, 7.163, 16.331], [5.931, -0.495, 15.554]]}, "notes_on_the_results": {"known_limit": "Where our DFT code holds a lanthanide's 4f shell in the core, it uses pslibrary's PAW files with an added f projector. That projector was set by agreement with VASP, so a repeat in VASP isn't wholly independent. "}, "run_times": ["melt and quench of 2 cells with the learned potential PET-MAD, 64 runs (168 atoms): 2,572 to 6,268 s each on 4 vCPUs (AMD EPYC, Intel Xeon).", "r²SCAN relaxation in our DFT code, 128 runs (168 atoms): 143 to 1,090 s each on 16 vCPUs (AMD EPYC, Intel Xeon).", "HSE06 single point in our DFT code, 4 runs (168 atoms): 658 to 1,428 s each on 16 vCPUs (AMD EPYC, Intel Xeon)."]}